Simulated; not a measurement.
{"material": "amorphous Nb₀.₈Hf₀.₂O₁.₇₅N₀.₄₄ on GaN", "family": "amorphous insulators on GaN and silicon carbide", "design": {"channel": "GaN", "host": "Nb", "guest": "Hf", "share": 0.2, "nitrogen": 0.2}, "what": "one periodic stack of amorphous Nb₀.₈Hf₀.₂O₁.₇₅N₀.₄₄ and GaN(0001), with two interfaces", "formula": "Ga120Hf7Nb27H18N137O65", "method": "Quenched from the melt with the learned potential PET-MAD, and partly relaxed in r²SCAN with the channel's inner planes held. The barriers use this stack's line-up, HSE06 edges for the channel, and dielectric-dependent PBE0 edges for the vibrating glass. The channel is two mirrored halves, whose backs are capped with hydrogen and face each other across a gap.", "check_against_measurements": {"summary": "Barriers for holes were compared with 18 photoemission values from three groups, mostly of simple oxides on GaN. A change of insulator within one group's values was 0.63 eV off, against 1.03 eV for predicting no change, but among the metal oxides alone it was hardly better than predicting no change. Barriers for electrons failed the same check (1.6 eV off, no better than no change), and oxynitrides, the interface's own dipole and the other properties are unchecked.", "properties": {"barrier for holes": {"bar": "missed, with an error in a change of 0.63 eV, where 0.5 was allowed and predicting no change gives 1.03", "least_change_taken_as_resolved": "0.65 eV"}}, "failed": {"barrier for electrons": "an error in a change of 1.63 eV, against a bar of 0.50 and 1.60 for predicting no change"}}, "known_limit": "Against 12 measured cases on GaN and SiC, ten of this method's conduction edges were within about 0.8 eV, as often high as low. MgO's was about 3 eV too low, and that of an oxide of Al and Ti 1.5 eV too high. So a change in the barrier for electrons between insulators was no better than predicting none.", "caveats": ["By our own rule, a cell is partly crystallised if its cations' strongest Bragg peak is over half a perfect crystal's. Glassy ones have 0.15 to 0.4 of it, and some lie between.", "The hybrid's gaps of these glasses can miss those of real films by about 2 eV either way. Silica's is 9.9 eV against a measured 8.9 (Afanas'ev and Stesmans, 2000), and MgO's barriers on GaN are 2.3 eV for holes and 0.1 for electrons, against a measured 1.2 and 2.8 (Supardan and colleagues, 2019)."], "quench_ps": 13.8, "partly_crystallised": false, "strongest_bragg_peak_of_the_cations": 0.241, "barriers_ev": {"electrons": 0.467, "holes": 0.168}, "r2scan_gap_at_one_k_point_ev": 1.748, "largest_force_left_ev_angstrom": 0.637, "structure_from_learned_potential": {"lattice_angstrom": [[9.567, 5.524, 0.0], [-9.567, 5.524, 0.0], [0.0, 0.0, 45.9]], "sites_fractional": [["Ga", 0.9988, 0.5004, 0.6145], ["Ga", 0.1622, 0.8259, 0.614], ["Ga", 0.0001, 1.0, 0.6082], ["Ga", 0.1686, 0.334, 0.6113], ["Ga", 0.3307, 0.6648, 0.6102], ["Ga", 0.3317, 0.1632, 0.6122], ["Ga", 0.4996, 0.5003, 0.6088], ["Ga", 0.6634, 0.8375, 0.6109], ["Ga", 0.4938, 0.9963, 0.6096], ["Ga", 0.6613, 0.3268, 0.6108], ["Ga", 0.8267, 0.6692, 0.613], ["Ga", 0.8337, 0.1692, 0.6111], ["N", 0.1622, 0.6629, 0.5978], ["N", 0.3246, 0.9946, 0.5976], ["N", 0.1684, 0.1673, 0.5971], ["N", 0.332, 0.4994, 0.5963], ["N", 0.4965, 0.8319, 0.5965], ["N", 0.4975, 0.3299, 0.5975], ["N", 0.6647, 0.671, 0.597], ["N", 0.8324, 0.0016, 0.5966], ["N", 0.664, 0.1624, 0.5967], ["N", 0.8289, 0.5003, 0.5997], ["N", 0.998, 0.8296, 0.5985], ["N", 0.0016, 0.3362, 0.5981], ["Ga", 0.1656, 0.6661, 0.5552], ["Ga", 0.3312, 0.9988, 0.555], ["Ga", 0.1678, 0.1676, 0.5545], ["Ga", 0.3328, 0.5, 0.5542], ["Ga", 0.4997, 0.8329, 0.5543], ["Ga", 0.4996, 0.3323, 0.5546], ["Ga", 0.6671, 0.6678, 0.5546], ["Ga", 0.8327, 0.0004, 0.5543], ["Ga", 0.6666, 0.1659, 0.5544], ["Ga", 0.8333, 0.5004, 0.5558], ["Ga", 0.0002, 0.832, 0.5552], ["Ga", 0.0007, 0.3344, 0.5553], ["N", 0.0, 0.5, 0.5408], ["N", 0.1667, 0.8333, 0.5408], ["N", 0.0, 0.0, 0.5408], ["N", 0.1667, 0.3333, 0.5408], ["N", 0.3333, 0.6667, 0.5408], ["N", 0.3333, 0.1667, 0.5408], ["N", 0.5, 0.5, 0.5408], ["N", 0.6667, 0.8333, 0.5408], ["N", 0.5, 0.0, 0.5408], ["N", 0.6667, 0.3333, 0.5408], ["N", 0.8333, 0.6667, 0.5408], ["N", 0.8333, 0.1667, 0.5408], ["Ga", 0.0, 0.5, 0.4981], ["Ga", 0.1667, 0.8333, 0.4981], ["Ga", 0.0, 0.0, 0.4981], ["Ga", 0.1667, 0.3333, 0.4981], ["Ga", 0.3333, 0.6667, 0.4981], ["Ga", 0.3333, 0.1667, 0.4981], ["Ga", 0.5, 0.5, 0.4981], ["Ga", 0.6667, 0.8333, 0.4981], ["Ga", 0.5, 0.0, 0.4981], ["Ga", 0.6667, 0.3333, 0.4981], ["Ga", 0.8333, 0.6667, 0.4981], ["Ga", 0.8333, 0.1667, 0.4981], ["N", 0.1667, 0.6667, 0.4842], ["N", 0.3333, 1.0, 0.4842], ["N", 0.1667, 0.1667, 0.4842], ["N", 0.3333, 0.5, 0.4842], ["N", 0.5, 0.8333, 0.4842], ["N", 0.5, 0.3333, 0.4842], ["N", 0.6667, 0.6667, 0.4842], ["N", 0.8333, 1.0, 0.4842], ["N", 0.6667, 0.1667, 0.4842], ["N", 0.8333, 0.5, 0.4842], ["N", 0.0, 0.8333, 0.4842], ["N", 1.0, 0.3333, 0.4842], ["Ga", 0.1667, 0.6667, 0.4415], ["Ga", 0.3333, 1.0, 0.4415], ["Ga", 0.1667, 0.1667, 0.4415], ["Ga", 0.3333, 0.5, 0.4415], ["Ga", 0.5, 0.8333, 0.4415], ["Ga", 0.5, 0.3333, 0.4415], ["Ga", 0.6667, 0.6667, 0.4415], ["Ga", 0.8333, 1.0, 0.4415], ["Ga", 0.6667, 0.1667, 0.4415], ["Ga", 0.8333, 0.5, 0.4415], ["Ga", 0.0, 0.8333, 0.4415], ["Ga", 1.0, 0.3333, 0.4415], ["N", 0.0, 0.5, 0.4276], ["N", 0.1667, 0.8333, 0.4276], ["N", 0.0, 0.0, 0.4276], ["N", 0.1667, 0.3333, 0.4276], ["N", 0.3333, 0.6667, 0.4276], ["N", 0.3333, 0.1667, 0.4276], ["N", 0.5, 0.5, 0.4276], ["N", 0.6667, 0.8333, 0.4276], ["N", 0.5, 0.0, 0.4276], ["N", 0.6667, 0.3333, 0.4276], ["N", 0.8333, 0.6667, 0.4276], ["N", 0.8333, 0.1667, 0.4276], ["Ga", 0.0, 0.5, 0.3849], ["Ga", 0.1667, 0.8333, 0.3849], ["Ga", 0.0, 0.0, 0.3849], ["Ga", 0.1667, 0.3333, 0.3849], ["Ga", 0.3333, 0.6667, 0.3849], ["Ga", 0.3333, 0.1667, 0.3849], ["Ga", 0.5, 0.5, 0.3849], ["Ga", 0.6667, 0.8333, 0.3849], ["Ga", 0.5, 0.0, 0.3849], ["Ga", 0.6667, 0.3333, 0.3849], ["Ga", 0.8333, 0.6667, 0.3849], ["Ga", 0.8333, 0.1667, 0.3849], ["N", 0.1667, 0.6667, 0.371], ["N", 0.3333, 1.0, 0.371], ["N", 0.1667, 0.1667, 0.371], ["N", 0.3333, 0.5, 0.371], ["N", 0.5, 0.8333, 0.371], ["N", 0.5, 0.3333, 0.371], ["N", 0.6667, 0.6667, 0.371], ["N", 0.8333, 1.0, 0.371], ["N", 0.6667, 0.1667, 0.371], ["N", 0.8333, 0.5, 0.371], ["N", 0.0, 0.8333, 0.371], ["N", 1.0, 0.3333, 0.371], ["H", 0.3333, 1.0, 0.3488], ["H", 0.1667, 0.1667, 0.3488], ["H", 0.3333, 0.5, 0.3488], ["H", 0.5, 0.8333, 0.3488], ["H", 0.6667, 0.6667, 0.3488], ["H", 0.6667, 0.1667, 0.3488], ["H", 0.8333, 0.5, 0.3488], ["H", 0.0, 0.8333, 0.3488], ["H", 1.0, 0.3333, 0.3488], ["Ga", 0.0055, 0.5035, 0.0], ["Ga", 0.1726, 0.8357, 0.9999], ["Ga", 0.0012, 0.0037, 0.0012], ["Ga", 0.1686, 0.3372, 0.9994], ["Ga", 0.3403, 0.6695, 0.9955], ["Ga", 0.334, 0.1693, 0.0009], ["Ga", 0.5002, 0.5006, 0.0019], ["Ga", 0.6669, 0.8415, 0.9993], ["Ga", 0.5024, 0.0079, 0.9988], ["Ga", 0.6712, 0.3409, 0.0015], ["Ga", 0.8325, 0.6697, 0.0016], ["Ga", 0.8355, 0.1769, 0.9982], ["N", 0.1741, 0.6696, 0.0124], ["N", 0.3354, 0.0036, 0.0143], ["N", 0.1683, 0.1711, 0.0138], ["N", 0.3342, 0.504, 0.0133], ["N", 0.4978, 0.8383, 0.0125], ["N", 0.5011, 0.3337, 0.0149], ["N", 0.6652, 0.673, 0.0142], ["N", 0.8347, 0.0075, 0.0139], ["N", 0.6688, 0.1716, 0.0137], ["N", 0.8402, 0.5059, 0.0144], ["N", 0.0038, 0.8359, 0.013], ["N", 0.0027, 0.336, 0.0139], ["Ga", 0.1686, 0.667, 0.0557], ["Ga", 0.3342, 0.0004, 0.0566], ["Ga", 0.1671, 0.1677, 0.0566], ["Ga", 0.3329, 0.5012, 0.0561], ["Ga", 0.4989, 0.8334, 0.0556], ["Ga", 0.5, 0.3329, 0.0572], ["Ga", 0.6663, 0.6681, 0.0567], ["Ga", 0.833, 0.0012, 0.0563], ["Ga", 0.6671, 0.1666, 0.0563], ["Ga", 0.8348, 0.5006, 0.0569], ["Ga", 0.0011, 0.8338, 0.0564], ["Ga", 0.0, 0.333, 0.0563], ["N", 0.0, 0.5, 0.0705], ["N", 0.1667, 0.8333, 0.0705], ["N", 0.0, 0.0, 0.0705], ["N", 0.1667, 0.3333, 0.0705], ["N", 0.3333, 0.6667, 0.0705], ["N", 0.3333, 0.1667, 0.0705], ["N", 0.5, 0.5, 0.0705], ["N", 0.6667, 0.8333, 0.0705], ["N", 0.5, 0.0, 0.0705], ["N", 0.6667, 0.3333, 0.0705], ["N", 0.8333, 0.6667, 0.0705], ["N", 0.8333, 0.1667, 0.0705], ["Ga", 0.0, 0.5, 0.1132], ["Ga", 0.1667, 0.8333, 0.1132], ["Ga", 0.0, 0.0, 0.1132], ["Ga", 0.1667, 0.3333, 0.1132], ["Ga", 0.3333, 0.6667, 0.1132], ["Ga", 0.3333, 0.1667, 0.1132], ["Ga", 0.5, 0.5, 0.1132], ["Ga", 0.6667, 0.8333, 0.1132], ["Ga", 0.5, 0.0, 0.1132], ["Ga", 0.6667, 0.3333, 0.1132], ["Ga", 0.8333, 0.6667, 0.1132], ["Ga", 0.8333, 0.1667, 0.1132], ["N", 0.1667, 0.6667, 0.1271], ["N", 0.3333, 1.0, 0.1271], ["N", 0.1667, 0.1667, 0.1271], ["N", 0.3333, 0.5, 0.1271], ["N", 0.5, 0.8333, 0.1271], ["N", 0.5, 0.3333, 0.1271], ["N", 0.6667, 0.6667, 0.1271], ["N", 0.8333, 1.0, 0.1271], ["N", 0.6667, 0.1667, 0.1271], ["N", 0.8333, 0.5, 0.1271], ["N", 0.0, 0.8333, 0.1271], ["N", 1.0, 0.3333, 0.1271], ["Ga", 0.1667, 0.6667, 0.1698], ["Ga", 0.3333, 1.0, 0.1698], ["Ga", 0.1667, 0.1667, 0.1698], ["Ga", 0.3333, 0.5, 0.1698], ["Ga", 0.5, 0.8333, 0.1698], ["Ga", 0.5, 0.3333, 0.1698], ["Ga", 0.6667, 0.6667, 0.1698], ["Ga", 0.8333, 1.0, 0.1698], ["Ga", 0.6667, 0.1667, 0.1698], ["Ga", 0.8333, 0.5, 0.1698], ["Ga", 0.0, 0.8333, 0.1698], ["Ga", 1.0, 0.3333, 0.1698], ["N", 0.0, 0.5, 0.1837], ["N", 0.1667, 0.8333, 0.1837], ["N", 0.0, 0.0, 0.1837], ["N", 0.1667, 0.3333, 0.1837], ["N", 0.3333, 0.6667, 0.1837], ["N", 0.3333, 0.1667, 0.1837], ["N", 0.5, 0.5, 0.1837], ["N", 0.6667, 0.8333, 0.1837], ["N", 0.5, 0.0, 0.1837], ["N", 0.6667, 0.3333, 0.1837], ["N", 0.8333, 0.6667, 0.1837], ["N", 0.8333, 0.1667, 0.1837], ["Ga", 0.0, 0.5, 0.2263], ["Ga", 0.1667, 0.8333, 0.2263], ["Ga", 0.0, 0.0, 0.2263], ["Ga", 0.1667, 0.3333, 0.2263], ["Ga", 0.3333, 0.6667, 0.2263], ["Ga", 0.3333, 0.1667, 0.2263], ["Ga", 0.5, 0.5, 0.2263], ["Ga", 0.6667, 0.8333, 0.2263], ["Ga", 0.5, 0.0, 0.2263], ["Ga", 0.6667, 0.3333, 0.2263], ["Ga", 0.8333, 0.6667, 0.2263], ["Ga", 0.8333, 0.1667, 0.2263], ["N", 0.1667, 0.6667, 0.2403], ["N", 0.3333, 1.0, 0.2403], ["N", 0.1667, 0.1667, 0.2403], ["N", 0.3333, 0.5, 0.2403], ["N", 0.5, 0.8333, 0.2403], ["N", 0.5, 0.3333, 0.2403], ["N", 0.6667, 0.6667, 0.2403], ["N", 0.8333, 1.0, 0.2403], ["N", 0.6667, 0.1667, 0.2403], ["N", 0.8333, 0.5, 0.2403], ["N", 0.0, 0.8333, 0.2403], ["N", 1.0, 0.3333, 0.2403], ["H", 0.3333, 1.0, 0.2625], ["H", 0.1667, 0.1667, 0.2625], ["H", 0.3333, 0.5, 0.2625], ["H", 0.5, 0.8333, 0.2625], ["H", 0.6667, 0.6667, 0.2625], ["H", 0.6667, 0.1667, 0.2625], ["H", 0.8333, 0.5, 0.2625], ["H", 0.0, 0.8333, 0.2625], ["H", 1.0, 0.3333, 0.2625], ["Nb", 0.8026, 0.7803, 0.8809], ["Nb", 0.8834, 0.5436, 0.8752], ["O", 0.4606, 0.0873, 0.9064], ["Nb", 0.0772, 0.6571, 0.6867], ["O", 0.134, 0.774, 0.6538], ["O", 0.2029, 0.3579, 0.8159], ["O", 0.5558, 0.7838, 0.8064], ["N", 0.5381, 0.5979, 0.9175], ["O", 0.5378, 0.0351, 0.7889], ["O", 0.7856, 0.642, 0.9629], ["O", 0.8581, 0.2417, 0.7091], ["N", 0.7976, 0.8957, 0.7037], ["O", 0.0141, 0.2644, 0.8576], ["O", 0.3364, 0.1512, 0.6531], ["O", 0.2145, 0.8481, 0.9597], ["O", 0.5046, 0.6988, 0.6932], ["Nb", 0.8473, 0.0249, 0.942], ["O", 0.7723, 0.9923, 0.7633], ["O", 0.9958, 0.0148, 0.6486], ["O", 0.1768, 0.9497, 0.9047], ["Hf", 0.548, 0.0294, 0.8728], ["O", 0.325, 0.5261, 0.7605], ["O", 0.2612, 0.9584, 0.7609], ["O", 0.9687, 0.6734, 0.7921], ["Nb", 0.6552, 0.5146, 0.9376], ["O", 0.8321, 0.4208, 0.7565], ["O", 0.7951, 0.7015, 0.6521], ["O", 0.7112, 0.0227, 0.8511], ["O", 0.9126, 0.4239, 0.906], ["N", 0.8376, 0.1993, 0.9555], ["Nb", 0.2154, 0.4194, 0.8604], ["O", 0.3474, 0.1323, 0.7092], ["Nb", 0.973, 0.3951, 0.7348], ["O", 0.6394, 0.2894, 0.7031], ["Hf", 0.4829, 0.7477, 0.8488], ["N", 0.7136, 0.4552, 0.862], ["N", 0.1908, 0.4444, 0.9039], ["O", 0.4751, 0.8142, 0.7447], ["O", 0.9814, 0.0031, 0.961], ["N", 0.5453, 0.3138, 0.7602], ["Nb", 0.8197, 0.3267, 0.6742], ["O", 0.5016, 0.0489, 0.9583], ["O", 0.6537, 0.7209, 0.8566], ["O", 0.3045, 0.1371, 0.9603], ["O", 0.3717, 0.1355, 0.7981], ["O", 0.7204, 0.1395, 0.8988], ["N", 0.7733, 0.9048, 0.9059], ["Hf", 0.268, 0.6724, 0.7474], ["O", 0.0268, 0.1324, 0.6981], ["Nb", 0.587, 0.9055, 0.7764], ["O", 0.3546, 0.3056, 0.9111], ["N", 0.9542, 0.977, 0.8632], ["O", 0.9704, 0.178, 0.9122], ["O", 0.2806, 0.5991, 0.8478], ["Nb", 0.5618, 0.2741, 0.8085], ["O", 0.6708, 0.889, 0.6508], ["O", 0.1726, 0.9053, 0.8317], ["Nb", 0.3469, 0.1506, 0.7539], ["Nb", 0.487, 0.1316, 0.681], ["Nb", 0.9227, 0.0358, 0.7353], ["O", 0.2757, 0.1545, 0.8622], ["O", 0.6462, 0.2746, 0.6509], ["Nb", 0.1304, 0.9741, 0.8648], ["O", 0.9886, 0.5221, 0.841], ["O", 0.179, 0.3506, 0.9583], ["N", 0.3341, 0.3813, 0.7014], ["N", 0.9752, 0.4913, 0.6561], ["N", 0.847, 0.1838, 0.6531], ["N", 0.4915, 0.8297, 0.8916], ["O", 0.7945, 0.6317, 0.9071], ["O", 0.5279, 0.1807, 0.8478], ["O", 0.4257, 0.8942, 0.8397], ["Nb", 0.7857, 0.7152, 0.6919], ["O", 0.969, 0.7541, 0.6966], ["Nb", 0.1868, 0.3666, 0.7768], ["O", 0.4544, 0.9732, 0.6493], ["O", 0.389, 0.4394, 0.8637], ["Nb", 0.6891, 0.431, 0.7336], ["Hf", 0.4831, 0.3202, 0.8725], ["O", 0.6096, 0.3533, 0.9111], ["Nb", 0.4614, 0.8362, 0.6797], ["N", 0.0899, 0.6895, 0.735], ["Hf", 0.2188, 0.2049, 0.6808], ["Nb", 0.8535, 0.0235, 0.6687], ["Nb", 0.8752, 0.0963, 0.8741], ["Nb", 0.9441, 0.4958, 0.8015], ["O", 0.6468, 0.5343, 0.7029], ["N", 0.0695, 0.4663, 0.7762], ["O", 0.1362, 0.5061, 0.7129], ["Nb", 0.9919, 0.7597, 0.7541], ["O", 0.2376, 0.2274, 0.7614], ["O", 0.2133, 0.3421, 0.6509], ["N", 0.6685, 0.8844, 0.9588], ["O", 0.6808, 0.3641, 0.9613], ["O", 0.7612, 0.3438, 0.8072], ["O", 0.2778, 0.7489, 0.7866], ["Hf", 0.6515, 0.2065, 0.933], ["Nb", 0.3054, 0.0052, 0.9368], ["O", 0.5051, 0.5024, 0.6489], ["O", 0.0331, 0.4932, 0.9603], ["Nb", 0.3843, 0.5173, 0.6739], ["O", 0.4837, 0.4556, 0.9624], ["N", 0.5347, 0.0135, 0.6995], ["Nb", 0.3335, 0.4374, 0.9295], ["N", 0.0094, 0.9467, 0.748], ["O", 0.2858, 0.7606, 0.6986], ["O", 0.8897, 0.484, 0.705], ["O", 0.3816, 0.6636, 0.9549], ["O", 0.3438, 0.6647, 0.6503], ["Hf", 0.3242, 0.9264, 0.8049], ["O", 0.0166, 0.2445, 0.7504], ["Nb", 0.5382, 0.7666, 0.927], ["O", 0.5203, 0.3939, 0.8237], ["O", 0.9593, 0.7471, 0.8674], ["O", 0.8018, 0.6396, 0.7444], ["Nb", 0.0152, 0.372, 0.9309]]}, "structure_after_r2scan": {"lattice_angstrom": [[9.567, 5.524, 0.0], [-9.567, 5.524, 0.0], [0.0, 0.0, 45.9]], "sites_fractional": [["Ga", 0.0006, 0.4994, 0.6141], ["Ga", 0.1636, 0.8262, 0.6132], ["Ga", 0.0011, 0.9981, 0.608], ["Ga", 0.1686, 0.3325, 0.6116], ["Ga", 0.3312, 0.6643, 0.6104], ["Ga", 0.333, 0.1625, 0.612], ["Ga", 0.4998, 0.5002, 0.6108], ["Ga", 0.6616, 0.8344, 0.6118], ["Ga", 0.4945, 0.9961, 0.6094], ["Ga", 0.6634, 0.3266, 0.6111], ["Ga", 0.8295, 0.6677, 0.6155], ["Ga", 0.8343, 0.1675, 0.6116], ["N", 0.1638, 0.6626, 0.5975], ["N", 0.3261, 0.9947, 0.5972], ["N", 0.1691, 0.1663, 0.5972], ["N", 0.3328, 0.4984, 0.5967], ["N", 0.4974, 0.8314, 0.5965], ["N", 0.4992, 0.3311, 0.5981], ["N", 0.6673, 0.6696, 0.5986], ["N", 0.8317, 0.9987, 0.5972], ["N", 0.6654, 0.162, 0.5968], ["N", 0.8302, 0.5, 0.5999], ["N", 0.9975, 0.8273, 0.5985], ["N", 0.0018, 0.334, 0.598], ["Ga", 0.1659, 0.6659, 0.5551], ["Ga", 0.3314, 0.9989, 0.5549], ["Ga", 0.1679, 0.1676, 0.5546], ["Ga", 0.3332, 0.4998, 0.5546], ["Ga", 0.4998, 0.8328, 0.5544], ["Ga", 0.4998, 0.3327, 0.5551], ["Ga", 0.6677, 0.6676, 0.5555], ["Ga", 0.8324, 0.0001, 0.5547], ["Ga", 0.6668, 0.166, 0.5545], ["Ga", 0.8333, 0.5008, 0.5561], ["Ga", 0.9995, 0.8311, 0.5554], ["Ga", 0.0007, 0.3341, 0.5553], ["N", 0.0, 0.5, 0.5408], ["N", 0.1667, 0.8333, 0.5408], ["N", 0.0, 0.0, 0.5408], ["N", 0.1667, 0.3333, 0.5408], ["N", 0.3333, 0.6667, 0.5408], ["N", 0.3333, 0.1667, 0.5408], ["N", 0.5, 0.5, 0.5408], ["N", 0.6667, 0.8333, 0.5408], ["N", 0.5, 0.0, 0.5408], ["N", 0.6667, 0.3333, 0.5408], ["N", 0.8333, 0.6667, 0.5408], ["N", 0.8333, 0.1667, 0.5408], ["Ga", 0.0, 0.5, 0.4981], ["Ga", 0.1667, 0.8333, 0.4981], ["Ga", 0.0, 0.0, 0.4981], ["Ga", 0.1667, 0.3333, 0.4981], ["Ga", 0.3333, 0.6667, 0.4981], ["Ga", 0.3333, 0.1667, 0.4981], ["Ga", 0.5, 0.5, 0.4981], ["Ga", 0.6667, 0.8333, 0.4981], ["Ga", 0.5, 0.0, 0.4981], ["Ga", 0.6667, 0.3333, 0.4981], ["Ga", 0.8333, 0.6667, 0.4981], ["Ga", 0.8333, 0.1667, 0.4981], ["N", 0.1667, 0.6667, 0.4842], ["N", 0.3333, 1.0, 0.4842], ["N", 0.1667, 0.1667, 0.4842], ["N", 0.3333, 0.5, 0.4842], ["N", 0.5, 0.8333, 0.4842], ["N", 0.5, 0.3333, 0.4842], ["N", 0.6667, 0.6667, 0.4842], ["N", 0.8333, 1.0, 0.4842], ["N", 0.6667, 0.1667, 0.4842], ["N", 0.8333, 0.5, 0.4842], ["N", 0.0, 0.8333, 0.4842], ["N", 1.0, 0.3333, 0.4842], ["Ga", 0.1667, 0.6667, 0.4415], ["Ga", 0.3333, 1.0, 0.4415], ["Ga", 0.1667, 0.1667, 0.4415], ["Ga", 0.3333, 0.5, 0.4415], ["Ga", 0.5, 0.8333, 0.4415], ["Ga", 0.5, 0.3333, 0.4415], ["Ga", 0.6667, 0.6667, 0.4415], ["Ga", 0.8333, 1.0, 0.4415], ["Ga", 0.6667, 0.1667, 0.4415], ["Ga", 0.8333, 0.5, 0.4415], ["Ga", 0.0, 0.8333, 0.4415], ["Ga", 1.0, 0.3333, 0.4415], ["N", 0.0, 0.5, 0.4276], ["N", 0.1667, 0.8333, 0.4276], ["N", 0.0, 0.0, 0.4276], ["N", 0.1667, 0.3333, 0.4276], ["N", 0.3333, 0.6667, 0.4276], ["N", 0.3333, 0.1667, 0.4276], ["N", 0.5, 0.5, 0.4276], ["N", 0.6667, 0.8333, 0.4276], ["N", 0.5, 0.0, 0.4276], ["N", 0.6667, 0.3333, 0.4276], ["N", 0.8333, 0.6667, 0.4276], ["N", 0.8333, 0.1667, 0.4276], ["Ga", 0.0, 0.5, 0.3849], ["Ga", 0.1667, 0.8333, 0.3849], ["Ga", 0.0, 0.0, 0.3849], ["Ga", 0.1667, 0.3333, 0.3849], ["Ga", 0.3333, 0.6667, 0.3849], ["Ga", 0.3333, 0.1667, 0.3849], ["Ga", 0.5, 0.5, 0.3849], ["Ga", 0.6667, 0.8333, 0.3849], ["Ga", 0.5, 0.0, 0.3849], ["Ga", 0.6667, 0.3333, 0.3849], ["Ga", 0.8333, 0.6667, 0.3849], ["Ga", 0.8333, 0.1667, 0.3849], ["N", 0.1667, 0.6667, 0.371], ["N", 0.3333, 1.0, 0.371], ["N", 0.1667, 0.1667, 0.371], ["N", 0.3333, 0.5, 0.371], ["N", 0.5, 0.8333, 0.371], ["N", 0.5, 0.3333, 0.371], ["N", 0.6667, 0.6667, 0.371], ["N", 0.8333, 1.0, 0.371], ["N", 0.6667, 0.1667, 0.371], ["N", 0.8333, 0.5, 0.371], ["N", 0.0, 0.8333, 0.371], ["N", 1.0, 0.3333, 0.371], ["H", 0.3333, 1.0, 0.3488], ["H", 0.1667, 0.1667, 0.3488], ["H", 0.3333, 0.5, 0.3488], ["H", 0.5, 0.8333, 0.3488], ["H", 0.6667, 0.6667, 0.3488], ["H", 0.6667, 0.1667, 0.3488], ["H", 0.8333, 0.5, 0.3488], ["H", 0.0, 0.8333, 0.3488], ["H", 1.0, 0.3333, 0.3488], ["Ga", 0.0059, 0.5013, 0.9994], ["Ga", 0.1727, 0.8342, 0.9998], ["Ga", 0.0015, 0.0023, 0.0013], ["Ga", 0.1696, 0.3364, 0.9989], ["Ga", 0.3417, 0.6692, 0.9954], ["Ga", 0.3343, 0.1676, 0.0005], ["Ga", 0.5002, 0.4983, 0.0011], ["Ga", 0.6667, 0.8399, 0.9991], ["Ga", 0.5021, 0.0065, 0.9991], ["Ga", 0.6715, 0.3389, 0.0012], ["Ga", 0.8318, 0.667, 0.0014], ["Ga", 0.8357, 0.175, 0.9979], ["N", 0.1741, 0.6678, 0.0122], ["N", 0.3349, 0.0021, 0.0144], ["N", 0.1691, 0.1702, 0.0136], ["N", 0.335, 0.503, 0.0131], ["N", 0.4983, 0.8374, 0.0127], ["N", 0.5015, 0.3322, 0.0147], ["N", 0.6647, 0.6707, 0.014], ["N", 0.835, 0.0058, 0.0139], ["N", 0.6693, 0.1703, 0.0138], ["N", 0.8408, 0.5041, 0.0143], ["N", 0.0034, 0.8339, 0.0129], ["N", 0.0037, 0.3347, 0.0138], ["Ga", 0.1685, 0.6665, 0.0555], ["Ga", 0.334, 0.0004, 0.0566], ["Ga", 0.1672, 0.1679, 0.0564], ["Ga", 0.333, 0.501, 0.0558], ["Ga", 0.4989, 0.8334, 0.0556], ["Ga", 0.5, 0.3328, 0.0569], ["Ga", 0.6659, 0.6677, 0.0565], ["Ga", 0.8329, 0.0012, 0.0562], ["Ga", 0.6672, 0.1666, 0.0563], ["Ga", 0.8349, 0.5004, 0.0567], ["Ga", 0.0009, 0.8334, 0.0563], ["Ga", 0.0001, 0.3328, 0.0561], ["N", 0.0, 0.5, 0.0705], ["N", 0.1667, 0.8333, 0.0705], ["N", 0.0, 0.0, 0.0705], ["N", 0.1667, 0.3333, 0.0705], ["N", 0.3333, 0.6667, 0.0705], ["N", 0.3333, 0.1667, 0.0705], ["N", 0.5, 0.5, 0.0705], ["N", 0.6667, 0.8333, 0.0705], ["N", 0.5, 0.0, 0.0705], ["N", 0.6667, 0.3333, 0.0705], ["N", 0.8333, 0.6667, 0.0705], ["N", 0.8333, 0.1667, 0.0705], ["Ga", 0.0, 0.5, 0.1132], ["Ga", 0.1667, 0.8333, 0.1132], ["Ga", 0.0, 0.0, 0.1132], ["Ga", 0.1667, 0.3333, 0.1132], ["Ga", 0.3333, 0.6667, 0.1132], ["Ga", 0.3333, 0.1667, 0.1132], ["Ga", 0.5, 0.5, 0.1132], ["Ga", 0.6667, 0.8333, 0.1132], ["Ga", 0.5, 0.0, 0.1132], ["Ga", 0.6667, 0.3333, 0.1132], ["Ga", 0.8333, 0.6667, 0.1132], ["Ga", 0.8333, 0.1667, 0.1132], ["N", 0.1667, 0.6667, 0.1271], ["N", 0.3333, 1.0, 0.1271], ["N", 0.1667, 0.1667, 0.1271], ["N", 0.3333, 0.5, 0.1271], ["N", 0.5, 0.8333, 0.1271], ["N", 0.5, 0.3333, 0.1271], ["N", 0.6667, 0.6667, 0.1271], ["N", 0.8333, 1.0, 0.1271], ["N", 0.6667, 0.1667, 0.1271], ["N", 0.8333, 0.5, 0.1271], ["N", 0.0, 0.8333, 0.1271], ["N", 1.0, 0.3333, 0.1271], ["Ga", 0.1667, 0.6667, 0.1698], ["Ga", 0.3333, 1.0, 0.1698], ["Ga", 0.1667, 0.1667, 0.1698], ["Ga", 0.3333, 0.5, 0.1698], ["Ga", 0.5, 0.8333, 0.1698], ["Ga", 0.5, 0.3333, 0.1698], ["Ga", 0.6667, 0.6667, 0.1698], ["Ga", 0.8333, 1.0, 0.1698], ["Ga", 0.6667, 0.1667, 0.1698], ["Ga", 0.8333, 0.5, 0.1698], ["Ga", 0.0, 0.8333, 0.1698], ["Ga", 1.0, 0.3333, 0.1698], ["N", 0.0, 0.5, 0.1837], ["N", 0.1667, 0.8333, 0.1837], ["N", 0.0, 0.0, 0.1837], ["N", 0.1667, 0.3333, 0.1837], ["N", 0.3333, 0.6667, 0.1837], ["N", 0.3333, 0.1667, 0.1837], ["N", 0.5, 0.5, 0.1837], ["N", 0.6667, 0.8333, 0.1837], ["N", 0.5, 0.0, 0.1837], ["N", 0.6667, 0.3333, 0.1837], ["N", 0.8333, 0.6667, 0.1837], ["N", 0.8333, 0.1667, 0.1837], ["Ga", 0.0, 0.5, 0.2263], ["Ga", 0.1667, 0.8333, 0.2263], ["Ga", 0.0, 0.0, 0.2263], ["Ga", 0.1667, 0.3333, 0.2263], ["Ga", 0.3333, 0.6667, 0.2263], ["Ga", 0.3333, 0.1667, 0.2263], ["Ga", 0.5, 0.5, 0.2263], ["Ga", 0.6667, 0.8333, 0.2263], ["Ga", 0.5, 0.0, 0.2263], ["Ga", 0.6667, 0.3333, 0.2263], ["Ga", 0.8333, 0.6667, 0.2263], ["Ga", 0.8333, 0.1667, 0.2263], ["N", 0.1667, 0.6667, 0.2403], ["N", 0.3333, 1.0, 0.2403], ["N", 0.1667, 0.1667, 0.2403], ["N", 0.3333, 0.5, 0.2403], ["N", 0.5, 0.8333, 0.2403], ["N", 0.5, 0.3333, 0.2403], ["N", 0.6667, 0.6667, 0.2403], ["N", 0.8333, 1.0, 0.2403], ["N", 0.6667, 0.1667, 0.2403], ["N", 0.8333, 0.5, 0.2403], ["N", 0.0, 0.8333, 0.2403], ["N", 1.0, 0.3333, 0.2403], ["H", 0.3333, 1.0, 0.2625], ["H", 0.1667, 0.1667, 0.2625], ["H", 0.3333, 0.5, 0.2625], ["H", 0.5, 0.8333, 0.2625], ["H", 0.6667, 0.6667, 0.2625], ["H", 0.6667, 0.1667, 0.2625], ["H", 0.8333, 0.5, 0.2625], ["H", 0.0, 0.8333, 0.2625], ["H", 1.0, 0.3333, 0.2625], ["Nb", 0.8049, 0.7727, 0.8808], ["Nb", 0.8862, 0.5371, 0.8738], ["O", 0.4603, 0.0708, 0.9068], ["Nb", 0.0915, 0.6606, 0.6851], ["O", 0.1381, 0.7773, 0.6526], ["O", 0.2056, 0.3515, 0.8154], ["O", 0.5623, 0.7762, 0.8069], ["N", 0.5377, 0.5888, 0.9171], ["O", 0.5436, 0.0336, 0.7909], ["O", 0.7813, 0.6326, 0.9631], ["O", 0.8702, 0.2559, 0.7092], ["N", 0.7983, 0.8858, 0.7039], ["O", 0.0165, 0.2571, 0.8577], ["O", 0.3392, 0.1505, 0.6525], ["O", 0.2126, 0.8456, 0.9598], ["O", 0.4681, 0.6783, 0.6982], ["Nb", 0.8474, 0.0185, 0.9417], ["O", 0.7848, 0.9948, 0.7662], ["O", 0.9986, 0.006, 0.6485], ["O", 0.1782, 0.9472, 0.9044], ["Hf", 0.5494, 0.0178, 0.8724], ["O", 0.3302, 0.5213, 0.7589], ["O", 0.2403, 0.9357, 0.7599], ["O", 0.9861, 0.6785, 0.7872], ["Nb", 0.6558, 0.5057, 0.937], ["O", 0.8388, 0.4231, 0.7551], ["O", 0.8124, 0.6895, 0.6563], ["O", 0.7154, 0.0184, 0.8507], ["O", 0.9137, 0.4172, 0.905], ["N", 0.8372, 0.1926, 0.9555], ["Nb", 0.216, 0.4118, 0.8591], ["O", 0.346, 0.1158, 0.7088], ["Nb", 0.9937, 0.4149, 0.7333], ["O", 0.6464, 0.2884, 0.7028], ["Hf", 0.4812, 0.7319, 0.8485], ["N", 0.714, 0.4548, 0.8618], ["N", 0.1935, 0.4378, 0.9035], ["O", 0.5067, 0.8272, 0.7443], ["O", 0.9828, 0.0006, 0.9612], ["N", 0.5434, 0.3001, 0.7587], ["Nb", 0.8288, 0.3281, 0.674], ["O", 0.5012, 0.0456, 0.959], ["O", 0.657, 0.7137, 0.8565], ["O", 0.3068, 0.135, 0.9601], ["O", 0.3674, 0.1146, 0.7959], ["O", 0.7202, 0.1273, 0.8992], ["N", 0.7756, 0.8971, 0.906], ["Hf", 0.3039, 0.6763, 0.7413], ["O", 0.018, 0.1274, 0.6967], ["Nb", 0.5987, 0.9067, 0.7784], ["O", 0.3563, 0.2957, 0.9099], ["N", 0.958, 0.9702, 0.8633], ["O", 0.9709, 0.1727, 0.9122], ["O", 0.2745, 0.5909, 0.8477], ["Nb", 0.5603, 0.2559, 0.8072], ["O", 0.6618, 0.8755, 0.6522], ["O", 0.1796, 0.8928, 0.8323], ["Nb", 0.3425, 0.1391, 0.7531], ["Nb", 0.492, 0.1267, 0.6807], ["Nb", 0.9255, 0.0373, 0.7357], ["O", 0.2773, 0.1491, 0.8608], ["O", 0.6548, 0.2779, 0.651], ["Nb", 0.1347, 0.9679, 0.8642], ["O", 0.9834, 0.5173, 0.8384], ["O", 0.1804, 0.3456, 0.9579], ["N", 0.3306, 0.3615, 0.7013], ["N", 0.987, 0.4891, 0.6556], ["N", 0.8457, 0.1741, 0.6536], ["N", 0.4918, 0.8178, 0.8909], ["O", 0.7946, 0.6235, 0.9074], ["O", 0.5303, 0.1708, 0.8478], ["O", 0.4266, 0.8809, 0.8393], ["Nb", 0.8049, 0.7127, 0.6969], ["O", 0.0063, 0.7726, 0.7006], ["Nb", 0.1904, 0.3637, 0.7761], ["O", 0.4582, 0.9756, 0.649], ["O", 0.3936, 0.4389, 0.8627], ["Nb", 0.6907, 0.4269, 0.7327], ["Hf", 0.4861, 0.3154, 0.8707], ["O", 0.6077, 0.342, 0.9106], ["Nb", 0.4754, 0.8355, 0.6781], ["N", 0.1029, 0.6603, 0.7347], ["Hf", 0.2134, 0.1903, 0.6799], ["Nb", 0.8569, 0.0154, 0.6686], ["Nb", 0.8775, 0.0887, 0.8739], ["Nb", 0.9431, 0.4945, 0.7985], ["O", 0.6451, 0.5356, 0.7054], ["N", 0.067, 0.4548, 0.7768], ["O", 0.157, 0.5008, 0.708], ["Nb", 0.0288, 0.7702, 0.7496], ["O", 0.2464, 0.227, 0.7614], ["O", 0.2021, 0.3322, 0.6517], ["N", 0.6701, 0.8787, 0.9587], ["O", 0.6823, 0.356, 0.9611], ["O", 0.7583, 0.3411, 0.8056], ["O", 0.3048, 0.7497, 0.7818], ["Hf", 0.6504, 0.1975, 0.9326], ["Nb", 0.3054, 0.0015, 0.9367], ["O", 0.4928, 0.5077, 0.6508], ["O", 0.032, 0.4857, 0.9598], ["Nb", 0.3597, 0.5002, 0.6763], ["O", 0.4825, 0.4482, 0.962], ["N", 0.5458, 0.012, 0.6986], ["Nb", 0.3334, 0.4259, 0.9284], ["N", 0.0187, 0.9531, 0.7459], ["O", 0.2952, 0.7723, 0.6977], ["O", 0.8993, 0.4931, 0.7033], ["O", 0.3856, 0.6667, 0.9552], ["O", 0.3448, 0.6692, 0.6503], ["Hf", 0.3247, 0.9092, 0.8039], ["O", 0.0297, 0.2488, 0.7485], ["Nb", 0.5399, 0.7582, 0.9266], ["O", 0.5164, 0.374, 0.8228], ["O", 0.9625, 0.7405, 0.8678], ["O", 0.8273, 0.6488, 0.7402], ["Nb", 0.0165, 0.3658, 0.93]]}, "definitions": "The barrier for holes is the channel's valence edge less the insulator's, and that for electrons is the insulator's conduction edge less the channel's. By our own rule, the glass's valence edge passes over one filled level for every 20 anions, which in oxides usually puts it 0.2 to 0.7 eV under the highest, and with nitrogen can put it further. Its conduction edge passes over up to as many empty levels that are spread over fewer than ten atoms.", "run_times": ["r²SCAN and HSE06 on the channel's crystal (4 atoms): 11 s on 16 vCPUs (Intel Xeon).", "melt, quench and vibrations of the glass with PET-MAD, 6 runs (99 atoms): 1,753 to 5,155 s each on 4 vCPUs (AMD EPYC).", "r²SCAN relaxation of the glass in the DFT code, 6 runs (99 atoms): 224 to 761 s each on 16 vCPUs (AMD EPYC).", "levels of the glass in the DFT code, once with HSE06 and twice with dielectric-dependent PBE0, 6 runs (99 atoms): 267 to 643 s each on 16 vCPUs (AMD EPYC, Intel Xeon).", "melt and quench of the insulator on the channel with PET-MAD, 10 runs (284 atoms): 908 to 1,603 s each on 16 vCPUs (AMD EPYC).", "r²SCAN relaxation of the stack in the DFT code, 10 runs (374 atoms): 528 to 2,348 s each on 16 vCPUs (Intel Xeon)."]}